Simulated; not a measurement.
{"formula": "Zr3InN", "space_group": "C2/m", "property": "relaxed structure and formation energy", "method": {"name": "r²SCAN", "program": "dft", "known_error": "On compounds other than oxides and halides in our tests, it missed measured formation enthalpies by 0.06 eV per atom and volumes by 1.6% on average. Its competing phases and elements may have used any of our builds. Put on one zero, their energies agreed within 0.13 meV per atom in nine of ten, but about one magnetic run in fifty ended in another state."}, "notes": ["A learned potential took the relaxation's first steps, and DFT finished it. No distortion of lower symmetry was looked for, except any that an order of spins or orbitals brings, so the crystal may be unstable against one.", "The hull is built from a list of measured and predicted phases of these elements, in the same method. Most of those were relaxed by a learned potential and then loosely by DFT, which in a few left the potential's cell as it was.", "In our tests the cohesive energies of 22 transition metals missed by 0.4 eV per atom on average, and a compound carries its elements' errors in proportion.", "The states at the Fermi level are averaged over about 0.1 eV.", "A label such as Zr1 counts that element's sites, in the structure's order.", "The formation energy is relative to ω-Zr (lower in r²SCAN than its usual form), tetragonal In and N₂ molecules."], "values": {"formation_energy_eV_per_atom": -0.985, "energy_above_hull_meV_per_atom": 75, "cohesive_energy_eV_per_atom": 5.84, "band_gap_eV": 0.0, "states_at_fermi_level_per_eV_per_atom": 0.37, "unenhanced_sommerfeld_coefficient_mJ_per_K2_per_mol_of_atoms": 0.87, "density_g_per_cm3": 7.07, "volume_Å3_per_atom": 18.92, "magnetic_order": "none", "dimensions_of_bonding": 3, "is_polar": false, "nearest_neighbours_Å": {"Zr–N": 2.22, "In–In": 3.15}, "neighbours": {"Zr1": "1 N at 2.30 Å, 9 Zr at 3.20 to 3.26 Å and 3 In (2 at 3.21 and 1 at 3.22 Å)", "Zr2": "2 N at 2.22 Å (94° apart), 8 Zr at 3.09 to 3.26 Å and 4 In (2 at 3.18 and 2 at 3.25 Å)", "Zr3": "3 N (2 at 2.27 and 1 at 2.29 Å) and 12 Zr at 3.09 to 3.26 Å", "In": "5 In (1 at 3.15, 2 at 3.26 and 2 at 3.28 Å) and 7 Zr at 3.18 to 3.25 Å [anticuboctahedron]", "N": "6 Zr at 2.22 to 2.30 Å [NZr₆ octahedron, angles 87 to 94°]"}, "lowest_mixture_of_other_formulas": [{"formula": "Zr2N", "space_group": "P4_2/mnm", "share_of_atoms": 0.36, "formation_energy_eV_per_atom": -1.38, "structure_is_from": "the Materials Project"}, {"formula": "Zr5In3", "space_group": "I4/mcm", "share_of_atoms": 0.32, "formation_energy_eV_per_atom": -0.375, "structure_is_by_analogy": true}, {"formula": "Zr2InN", "space_group": "P6_3/mmc", "share_of_atoms": 0.32, "formation_energy_eV_per_atom": -1.223, "structure_is_from": "the Materials Project"}], "energy_above_that_mixture_meV_per_atom": 23}, "structure": {"cell": {"a": 11.893, "b": 3.262, "c": 11.062, "beta": 118.16}, "sites": [["Zr", "4i", 0.1204, 0, 0.2291], ["Zr", "4i", 0.131, 0, 0.7308], ["Zr", "4i", 0.3703, 0, 0.0154], ["In", "4i", 0.3771, 0, 0.5197], ["N", "4i", 0.2522, 0, 0.1301]], "relaxed_in": "r²SCAN", "before_relaxation": {"source": "a calculated one from the Alexandria database", "space_group": "C2/m", "cell": {"a": 11.948, "b": 3.273, "c": 11.123, "beta": 118.11}, "sites": [["Zr", "4i", 0.1198, 0, 0.2286], ["Zr", "4i", 0.1311, 0, 0.7311], ["Zr", "4i", 0.3705, 0, 0.0158], ["In", "4i", 0.3775, 0, 0.5201], ["N", "4i", 0.2515, 0, 0.13]]}}, "notes_on_the_results": {"notes": ["Through its 1 N, Zr1 shares corners with 5 Zr (Zr–N–Zr 89 to 176°). Through its 2 N, Zr2 shares an edge with 1 Zr, and corners with 8 Zr (Zr–N–Zr 91 to 179°). Through its 3 N, Zr3 shares edges with 3 Zr, and corners with 9 Zr (Zr–N–Zr 89 to 179°). That count leaves out In.", "The crystal lies 75 meV per atom above another structure of this formula, one built by analogy with a form of Zr₃AlN, in space group Cmcm. That structure has a formation energy of −1.060 eV per atom and 18.5 Å³ per atom, and is listed with 10 atoms in its primitive cell. On its own mesh of k-points, that structure's gap is zero in r²SCAN.", "No lower state came from starting with parallel spins."]}, "run_times": {"relaxation_and_ground_state": ["The learned potential PET-MAD, first guess at the structure, which DFT may not use (10 atoms): 11 s on 4 vCPUs (Intel Xeon).", "r²SCAN single point, 2 runs (10 atoms): 15 s (225 k-points, light settings) and 19 s (54 k-points, spin-polarised) on 4 vCPUs (AMD EPYC).", "r²SCAN single point, 3 runs (10 atoms): from 9 s (225 k-points, spin-polarised, light settings) to 13 s (525 k-points) on 16 vCPUs (AMD EPYC), summing to 33 s.", "r²SCAN relaxation (10 atoms, 225 k-points, 6 steps): 14 s on 16 vCPUs (AMD EPYC).", "r²SCAN single point with band energies (10 atoms, 225 k-points, bands at 333 k-points): 14 s on 16 vCPUs (AMD EPYC).", "Together these used 19 vCPU-minutes."]}}